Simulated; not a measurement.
{"formula": "InGa2F9", "space_group": "P321", "property": "piezoelectric response", "method": {"name": "r²SCAN, from the Berry phases and stresses of strained cells, the Born charges and the vibrations at Γ, at 0 K", "program": "our DFT code", "known_error": "In our tests of r²SCAN on three crystals like wurtzite, d₃₃ was 2 to 20% from the measured one, and a soft crystal's coefficients, or those whose electrons' and atoms' parts largely cancel, can be much further off."}, "notes": ["The coefficients are the independent ones of one domain, in Voigt's notation, with x along a and y in the plane of a and b. e is for a held strain, and d for a free crystal. Both change sign in the inverted crystal.", "The remaining notes are on the crystal's structure and ground state.", "The gap of a halide in r²SCAN is typically 25 to 35% too narrow, by our tests."], "values": {"largest_longitudinal_e_C_per_m2": 0.31, "largest_longitudinal_d_pC_per_N": 3.8, "largest_shear_d_pC_per_N": 7.7, "size_of_hydrostatic_d_pC_per_N": 0.0, "largest_longitudinal_g_mV_m_per_N": 72.6, "largest_thickness_coupling_k2_percent": 3.8, "largest_shear_thickness_coupling_k2_percent": 5.0, "largest_clamped_film_e31f_C_per_m2": 0.32, "largest_harvesting_figure_GPa": 1.9, "e_C_per_m2": {"e11": 0.31, "e14": -0.25}, "d_pC_per_N": {"d11": 3.8, "d14": -1.1}, "elastic_constants_GPa": {"C11": 56.8, "C12": -18.2, "C13": 31.3, "C33": 153, "C44": 55.9, "C14": -24.3}}, "structure": {"cell": {"a": 5.001, "c": 7.007}, "sites": [["In", "1a", 0, 0, 0], ["Ga", "2d", "1/3", "2/3", 0.3469], ["F", "3f", 0.6174, 0, 0.5], ["F", "6g", 0.0504, 0.3457, 0.1871]], "relaxed_in": "r²SCAN", "starting_structure": "a calculated one, made by putting other elements into a structure from the Materials Project or the Crystallography Open Database and relaxing it with the learned potential PET-OMat"}, "ground_state": {"method": "r²SCAN", "program": "our DFT code", "energy_above_hull_meV_per_atom": 25, "magnetic_order": "none"}, "repeats": [{"of": "piezoelectricity", "report": ["VASP relaxed the crystal again, and strained it with its atoms held, for the stress, the forces and the Berry phase in r²SCAN. Its vibrations at Γ and Born charges then give the atoms' shifts and what they add. The electronic permittivity, on which k² and g rest in part, is our DFT code's.", "Piezoelectric stress coefficients, with x along a and y in the plane of a and b: e₁₁ = 0.31 and e₁₄ = −0.24 C/m². Strain coefficients, for a free crystal: d₁₁ = 4.0 and d₁₄ = −0.9 pC/N. In the same axes, an inverted copy of the crystal has the opposite signs.", "Elastic constants, with the atoms free and no field: C₁₁ = 55.7, C₁₂ = −17.2, C₁₃ = 32.0, C₃₃ = 154, C₄₄ = 55.4 and C₁₄ = −24.2 GPa.", "The longitudinal e is largest in size along a, at +0.31 C/m². Of that, −0.06 comes from the electrons with the atoms held, and +0.37 from the atoms' shifts, to which the vibration at 163 cm⁻¹ (65% F and 33% In, by kinetic energy) gives +0.27.", "A plate's most nearly longitudinal thickness vibration has a coupling k² of up to 3.9%, with the plate's normal along (x, y, z) = (0.80, 0.59, 0.08). Along it, the static permittivity with the cell held is 5.7, and the stiffness against stretching is 50 GPa. A shear thickness vibration's k² is up to 5.1%, with the normal along (x, y, z) = (0.00, −1.00, 0.05). Its motion is along (x, y, z) = (1.00, 0.00, 0.00), with an e of 0.33 C/m² in size and a stiffness at zero field of 39.1 GPa. The static permittivity along that normal is 5.7.", "In a film that its substrate holds in the plane, the transverse coefficient e₃₁,f, which is the charge on its faces for a stretch in the plane, is up to 0.32 C/m² in size, with the film's normal along (x, y, z) = (0.05, 0.78, 0.62). With that normal, e₃₁,f is −0.32 C/m² for a stretch along (x, y, z) = (0.70, 0.42, −0.59), against +0.30 for one across that. Of the −0.32, +0.02 comes from the electrons with the atoms held, and −0.34 from the atoms' shifts, to which the vibration at 163 cm⁻¹ (65% F and 33% In, by kinetic energy) gives −0.24. The harvesting figure e₃₁,f²/ε is up to 1.9 GPa, with the normal along (x, y, z) = (0.05, 0.78, 0.62), where the film's relative permittivity is 6.0.", "In size, the largest longitudinal d is 4.0 pC/N, along a. The largest voltage coefficient g of a plate with electrodes on its faces, which is d over the free crystal's permittivity, both along its normal, is 75.3 mV m/N, along a. The largest shear coefficient of any cut is 8.0 pC/N in size, with the field along (x, y, z) = (0.00, −1.00, 0.06), and the shear in a plane that contains the field. The crystal isn't polar, so an equal pressure on all sides gives no polarisation.", "The repeat of the piezoelectricity took the electronic permittivity from our DFT code, so it doesn't test that."], "run_times": {"this_calculation": ["The learned potential PET-OMat, finite-difference Hessian to precondition DFT's relaxation (12 atoms): 12 s on 4 vCPUs (AMD EPYC).", "Our DFT code, r²SCAN DFPT Γ-point phonons, permittivity and Born charges with their ground state (12 atoms, 72 k-points, further k-points of its own for the field's response): 39 s on 16 vCPUs (Intel Xeon)."]}}], "notes_on_the_results": {"notes": ["The longitudinal e is largest in size along a, at +0.31 C/m². Of that, −0.06 comes from the electrons with the atoms held, and +0.37 from the atoms' shifts, to which the vibration at 163 cm⁻¹ (62% F and 35% In, by kinetic energy) gives +0.28.", "A plate's most nearly longitudinal thickness vibration has a coupling k² of up to 3.8%, with the plate's normal along (x, y, z) = (0.80, 0.59, 0.08). Along it, the static permittivity with the cell held is 5.7, and the stiffness against stretching is 51 GPa. A shear thickness vibration's k² is up to 5.0%, with the normal along (x, y, z) = (0.00, −1.00, 0.06). Its motion is along (x, y, z) = (1.00, 0.00, 0.00), with an e of 0.33 C/m² in size and a stiffness at zero field of 40.5 GPa. The static permittivity along that normal is 5.7.", "In a film that its substrate holds in the plane, the transverse coefficient e₃₁,f, which is the charge on its faces for a stretch in the plane, is up to 0.32 C/m² in size, with the film's normal along (x, y, z) = (0.05, 0.78, 0.62). With that normal, e₃₁,f is −0.32 C/m² for a stretch along (x, y, z) = (0.70, 0.42, −0.58), against +0.30 for one across that. Of the −0.32, +0.02 comes from the electrons with the atoms held, and −0.34 from the atoms' shifts, to which the vibration at 163 cm⁻¹ (62% F and 35% In, by kinetic energy) gives −0.23. The harvesting figure e₃₁,f²/ε is up to 1.9 GPa, with the normal along (x, y, z) = (0.05, 0.79, 0.62), where the film's relative permittivity is 5.9.", "In size, the largest longitudinal d is 3.8 pC/N, along a. The largest voltage coefficient g of a plate with electrodes on its faces, which is d over the free crystal's permittivity, both along its normal, is 72.6 mV m/N, along a. The largest shear coefficient of any cut is 7.7 pC/N in size, with the field along (x, y, z) = (0.00, −1.00, 0.07), and the shear in a plane that contains the field. The crystal isn't polar, so an equal pressure on all sides gives no polarisation."]}, "run_times": {"this_property": ["Our DFT code, r²SCAN DFPT Γ-point phonons, permittivity and Born charges with their ground state (12 atoms, 72 k-points, further k-points of its own for the field's response): 18 s on 16 vCPUs (AMD EPYC).", "Our DFT code, r²SCAN single point with Berry-phase polarisation, 5 runs (12 atoms, 100 k-points): 10 to 16 s each on 4 vCPUs (Intel Xeon), summing to 71 s.", "Together these used 9.5 vCPU-minutes."]}}